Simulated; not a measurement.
{"formula": "Hf4AlC2Se", "space_group": "P-6m2", "property": "relaxed structure and formation energy", "method": {"name": "r²SCAN", "program": "dft", "known_error": "On alloys and other crystals with few anions or none in our tests, it missed measured formation enthalpies by 0.05 eV per atom and volumes by 1.5% on average. Its competing phases and elements may have used any of our builds. Put on one zero, their energies agreed within 0.13 meV per atom in nine of ten, but about one magnetic run in fifty ended in another state."}, "notes": ["A learned potential took the relaxation's first steps, and DFT finished it. No distortion of lower symmetry was looked for, except any that an order of spins or orbitals brings, so the crystal may be unstable against one.", "The values with spin–orbit coupling rest on a further run, with no atom moved. All the others leave it out.", "The hull is built from a list of measured and predicted phases of these elements, in the same method. Most of those were relaxed by a learned potential and then loosely by DFT, which in a few left the potential's cell as it was.", "In our tests the cohesive energies of 22 transition metals missed by 0.4 eV per atom on average, and a compound carries its elements' errors in proportion.", "The states at the Fermi level are averaged over about 0.1 eV.", "A label such as Hf1 counts that element's sites, in the structure's order.", "Our list of phases has no other structure of this formula, so none was compared."], "values": {"formation_energy_eV_per_atom": -1.027, "energy_above_hull_meV_per_atom": 24, "cohesive_energy_eV_per_atom": 6.88, "band_gap_eV": 0.0, "states_at_fermi_level_per_eV_per_atom": 0.17, "unenhanced_sommerfeld_coefficient_mJ_per_K2_per_mol_of_atoms": 0.4, "density_g_per_cm3": 10.8, "volume_Å3_per_atom": 16.22, "magnetic_order": "none", "formation_energy_with_spin_orbit_eV_per_atom": -1.026, "band_gap_with_spin_orbit_eV": 0.0, "states_at_fermi_level_with_spin_orbit_per_eV_per_atom": 0.18, "dimensions_of_bonding": 3, "is_polar": false, "nearest_neighbours_Å": {"Hf–C": 2.27, "Hf–Se": 2.74, "Hf–Al": 3.01}, "neighbours": {"Hf1": "3 C at 2.27 Å, 3 Se at 2.74 Å and 9 Hf (3 at 3.11 and 6 at 3.35 Å) [HfC₃Se₃ octahedron, angles 75 to 95°]", "Hf2": "3 C at 2.29 Å, 3 Al at 3.01 Å and 9 Hf (3 at 3.11 and 6 at 3.35 Å)", "Al": "6 Hf at 3.01 Å", "C": "6 Hf (3 at 2.27 and 3 at 2.29 Å)", "Se": "6 Hf at 2.74 Å"}, "shortest_distances_of_other_pairs_Å": {"Al–Al": 3.35}, "lowest_mixture_of_other_formulas": [{"formula": "Hf2CSe", "space_group": "P6_3/mmc", "share_of_atoms": 0.5, "formation_energy_eV_per_atom": -1.307, "structure_is_by_analogy": true}, {"formula": "Hf6Al7", "space_group": "R-3m", "share_of_atoms": 0.181, "formation_energy_eV_per_atom": -0.489, "structure_is_from": "Alexandria"}, {"formula": "Hf3AlC2", "space_group": "P6_3/mmc", "share_of_atoms": 0.167, "formation_energy_eV_per_atom": -0.898, "structure_is_by_analogy": true}, {"formula": "Hf6C5", "space_group": "C2/m", "share_of_atoms": 0.153, "formation_energy_eV_per_atom": -1.04, "structure_is_from": "Alexandria"}], "energy_above_that_mixture_meV_per_atom": 24}, "structure": {"cell": {"a": 3.349, "c": 13.354}, "sites": [["Hf", "2g", 0, 0, 0.3543], ["Hf", "2h", "1/3", "2/3", 0.1722], ["Al", "1a", 0, 0, 0], ["C", "2i", "2/3", "1/3", 0.2646], ["Se", "1d", "1/3", "2/3", 0.5]], "relaxed_in": "r²SCAN", "before_relaxation": {"source": "a calculated one from the Open Quantum Materials Database", "space_group": "P-6m2", "cell": {"a": 3.354, "c": 13.402}, "sites": [["Hf", "2g", 0, 0, 0.3542], ["Hf", "2h", "1/3", "2/3", 0.1724], ["Al", "1a", 0, 0, 0], ["C", "2i", "2/3", "1/3", 0.2638], ["Se", "1d", "1/3", "2/3", 0.5]]}}, "notes_on_the_results": {"notes": ["Through its 3 C and 3 Se, Hf1 shares a face with 1 Hf, edges with 9 Hf, and corners with 9 Hf (Hf–C/Se–Hf 139 to 179°). Through its 3 C, Hf2 shares edges with 3 Hf, and corners with 9 Hf (Hf–C–Hf 94 to 179°). That count leaves out Al.", "The formation energy is relative to hcp Hf, fcc Al, graphite and trigonal Se.", "No lower state came from starting with parallel spins."]}, "run_times": {"relaxation_and_ground_state": ["The learned potential PET-MAD, first guess at the structure, which DFT may not use (8 atoms): 12 s on 4 vCPUs (AMD EPYC).", "r²SCAN single point, 5 runs (8 atoms): from 10 s (363 k-points, light settings) to 25 s (900 k-points) on 4 vCPUs (AMD EPYC), summing to 81 s.", "r²SCAN relaxation (8 atoms, 363 k-points, 5 steps): 19 s on 4 vCPUs (AMD EPYC).", "r²SCAN single point with band energies (8 atoms, 432 k-points, bands at 150 k-points): 28 s on 4 vCPUs (AMD EPYC).", "r²SCAN single point with density of states (8 atoms, 243 k-points, 1,944-point k-mesh for the density of states): 21 s on 4 vCPUs (AMD EPYC).", "r²SCAN+SOC single point with density of states (8 atoms, 243 k-points, 1,944-point k-mesh for the density of states): 28 s on 16 vCPUs (AMD EPYC).", "Together these used 18 vCPU-minutes."]}}